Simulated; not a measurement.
{"reaction": "GeCl3(OiPr) → GeHCl3 + Me2CO", "what": "β-Hydride elimination from OiPr in trichloro(isopropoxy)germane, in the gas", "ligands": {"OiPr": "isopropoxo"}, "about": "Each species is calculated as one uncharged molecule in vacuum, in its lowest form found, whatever its form in a real solid, liquid or vapour. Molecules are chosen to fill series, and some have never been made.", "series": ["β-Hydride elimination from OiPr in MCl3(OiPr), in the gas", "β-Hydride elimination from X in GeCl3X, in the gas", "β-Hydride elimination from OiPr in Ge(OiPr)Z3, in the gas"], "method": {"program": "The DFT code, in Gaussian basis sets, with all electrons and scalar relativity (X2C).", "structures": "Shapes, conformers and spins were searched with the learned potential OrbMol-v2. The lowest few of each spin were then relaxed in PBE0-D3(BJ), which also gave the harmonic vibrations. That used x2c-TZVPPall on C and H, and the energies' basis on other atoms.", "energies": "Single points on those structures, each with a search for lower electronic states, in x2c-TZVPPall (quadruple zeta from K on) with added diffuse functions, and with no counterpoise correction. Open shells are unrestricted, and so is a singlet where that lowers it. Each species has the spin that is lowest in ωB97M-V, which is the main method. ωB97M(2) is a double hybrid.", "CCSD(T)": "On restricted Hartree–Fock orbitals, in x2c-TZVPPall, plus MP2's change on going to x2c-QZVPPall with added diffuse functions. Hf to Hg instead have cc-pwCVTZ-PP and cc-pwCVQZ-PP, with core potentials. The valence is correlated, with any shells just under it, and the rest is frozen. It isn't extrapolated to a complete basis.", "thermal_terms": "An ideal gas at 1 bar, of rigid rotors with PBE0-D3(BJ)'s unscaled harmonic vibrations. The entropy of modes under about 100 cm⁻¹ is damped by Grimme's formula. Only one conformer counts, so entropies and free energies of floppy molecules are rough. All the methods share these terms, and the spin–orbit shift.", "charges_and_bond_orders": "Intrinsic charges and spin populations come from the DFT code's own form of intrinsic atomic orbitals, and bond orders are Wiberg–Mayer indices in similar orbitals.", "spin_orbit_coupling": "Only degenerate radicals' first-order lowering is counted, from their PBE0 orbitals, or for a free atom from the DFT code's built-in PBE atom."}, "check_against_measurements": "This kind of step is unchecked, as the check had no such case. On 16 measured enthalpies of reductive elimination (of H2, CH4, SiH4 or a halogen, mostly from groups 13 and 14), ωB97M-V is off by a mean of 11 kJ/mol (3.7%), and passes the marks that were set beforehand.", "check_of_the_search": "Of 139 random reactions that were searched again, with 2.5 times the effort and other random starts, 0 of 263 species and 2 of 32 saddles came out over 4 kJ/mol lower. The largest fall in a barrier was 41 kJ/mol (13%). The reaction enthalpies moved by a mean of 0.1 kJ/mol (0.04%). That leaves out 1 whose repeat hadn't ended.", "products_less_reactants": {"enthalpy_at_298_K_kJ_per_mol": {"ωB97M-V": 85.2, "PBE0-D3(BJ)": 87.0, "r²SCAN-D4": 86.7, "ωB97M(2)": 90.8, "CCSD(T)": 92.0}, "agreement": "The 5 values agree on its sign. They span 7 kJ/mol, or 8% of ωB97M-V's.", "its_parts_kJ_per_mol": {"ωB97M-V electronic energy": 102.0, "spin–orbit shift": 0.0, "PBE0-D3(BJ) zero-point energy": -18.3, "heating to 298 K": 1.5}, "PBE0-D3(BJ)_entropy_at_298_K_J_per_mol_K": 176, "ωB97M-V_Gibbs_energy_at_1_bar_kJ_per_mol": {"298 K": 33, "500 K": -4, "700 K": -41}, "D3(BJ)_dispersion's_part_of_PBE0's_value_kJ_per_mol": 13.8}, "barrier": {"path": "One step, in the reactant's spin, in which a hydrogen moves from the ligand's β carbon to the centre, through a four-membered ring. No other mechanism was searched, and one may be faster.", "search": "It's the lowest found in 16 tries with the learned potential OrbMol-v2, refined in PBE0-D3(BJ). Only the potential's own saddle, which lies close by, was followed downhill to both sides.", "check_against_measurements": "This reaction counts as unchecked, as the check had too few cases like it. A check on 9 measured activation energies (of β-hydride elimination from alkyls of B, Al and Ga, and of the decay of SiH4, Si2H6 and GeH4) missed its marks, as only 5 gave a saddle in PBE0. With ωB97M-V added for such saddles, 9 of the same cases give one, and ωB97M-V is off by a mean of 10 kJ/mol (6.3%), and most on Si2H6, whose saddle lies under its products. Its changes between like molecules are 83% off, and too few are clear for a verdict.", "from_the_separate_reactants_to_the_saddle_without_tunnelling": {"enthalpy_at_298_K_kJ_per_mol": {"ωB97M-V": 248.2, "PBE0-D3(BJ)": 236.5, "r²SCAN-D4": 229.3, "ωB97M(2)": 255.5, "CCSD(T)": 258.1}, "agreement": "The 5 values agree on its sign. They span 29 kJ/mol, or 12% of ωB97M-V's.", "its_parts_kJ_per_mol": {"ωB97M-V electronic energy": 265.2, "spin–orbit shift": 0.0, "PBE0-D3(BJ) zero-point energy": -16.2, "heating to 298 K": -0.8}, "PBE0-D3(BJ)_entropy_at_298_K_J_per_mol_K": -10, "ωB97M-V_Gibbs_energy_at_1_bar_kJ_per_mol": {"298 K": 251, "500 K": 253, "700 K": 254}, "D3(BJ)_dispersion's_part_of_PBE0's_value_kJ_per_mol": -2.5}, "saddle_in_PBE0-D3(BJ)": {"imaginary_wavenumber_cm⁻¹": 672, "breaking": [{"bond": "C–H", "length_Å": 1.543, "order": 0.31}, {"bond": "Ge–O", "length_Å": 1.995, "order": 0.37}], "forming": [{"bond": "Ge–H", "length_Å": 1.658, "order": 0.47}], "moving_hydrogen's_intrinsic_charge_e": -0.08, "centre's_intrinsic_charge_e": 1.08, "atoms_Å": "Ge 0.000 0.000 0.000; Cl 0.931 1.851 -0.771; Cl -1.769 0.013 -1.182; Cl -0.067 0.510 2.065; C 0.847 -2.836 -1.469; C 0.865 -2.187 -0.120; C 2.027 -2.491 0.773; O -0.283 -1.925 0.443; H 0.071 -2.404 -2.098; H 0.583 -3.885 -1.290; H 1.816 -2.801 -1.965; H 1.336 -0.792 -0.582; H 1.862 -3.512 1.137; H 2.980 -2.460 0.247; H 2.035 -1.830 1.637"}}, "rates": {"method": "Transition-state theory for this one path, with no tunnelling or recrossing. It's capped where the step or its reverse would outrun the collisions of hard spheres 5 Å across. It's the forward rate alone, in the high-pressure limit, so a small molecule at a reactor's pressure can be far slower, and a surface far faster. The rates aren't checked against measurements, and an error of 10 kJ/mol changes one 8-fold at 300 °C. The methods share their entropies, whose error can be tenfold too, and isn't in the spread.", "200 °C": {"log10_of_the_rate_per_s": {"ωB97M-V": -14.9, "PBE0-D3(BJ)": -13.6, "r²SCAN-D4": -12.8, "ωB97M(2)": -15.7, "CCSD(T)": -16.0}, "spread_across_methods_in_powers_of_ten": 3.2, "in_ωB97M-V": {"set_by": "the saddle", "ΔH_kJ_per_mol": 248, "log10_of_the_prefactor_of_exp(−ΔH/RT)_per_s": 12.5}}, "300 °C": {"log10_of_the_rate_per_s": {"ωB97M-V": -10.0, "PBE0-D3(BJ)": -8.9, "r²SCAN-D4": -8.3, "ωB97M(2)": -10.6, "CCSD(T)": -10.9}, "spread_across_methods_in_powers_of_ten": 2.6, "in_ωB97M-V": {"set_by": "the saddle", "ΔH_kJ_per_mol": 248, "log10_of_the_prefactor_of_exp(−ΔH/RT)_per_s": 12.6}}, "400 °C": {"log10_of_the_rate_per_s": {"ωB97M-V": -6.5, "PBE0-D3(BJ)": -5.6, "r²SCAN-D4": -5.1, "ωB97M(2)": -7.1, "CCSD(T)": -7.3}, "spread_across_methods_in_powers_of_ten": 2.2, "in_ωB97M-V": {"set_by": "the saddle", "ΔH_kJ_per_mol": 248, "log10_of_the_prefactor_of_exp(−ΔH/RT)_per_s": 12.7}}}, "species": [{"species": "GeCl3(OiPr)", "name": "trichloro(isopropoxy)germane", "formula": "C3H7Cl3GeO", "spin": "singlet", "starts_relaxed": {"by the learned potential": 24, "by DFT, until clearly higher": 3}, "in_PBE0-D3(BJ)": {"bonds_to_the_centre": [{"ligand": "Cl", "count": 1, "distances_Å": {"Ge–Cl": 2.107}, "bond_order": 0.92, "relaxed_force_constant_N_per_m": 283, "ligand's_intrinsic_charge_e": -0.26}, {"ligand": "Cl", "count": 2, "distances_Å": {"Ge–Cl": 2.126}, "bond_order": 0.87, "relaxed_force_constant_N_per_m": 259, "ligand's_intrinsic_charge_e": -0.29}, {"ligand": "OiPr", "count": 1, "distances_Å": {"Ge–O": 1.731}, "bond_order": 0.82, "relaxed_force_constant_N_per_m": 446, "ligand's_intrinsic_charge_e": -0.36}], "angles_degrees": {"Cl–Ge–Cl": [107, 110, 111], "Cl–Ge–O": [107, 111]}, "centre's_charge_e": {"intrinsic": 1.2, "Bader": 2.13}, "dipole_moment_D": 2.04, "highest_filled_level_eV": -8.72, "orbital_gap_eV": 6.89, "zero_point_energy_kJ_per_mol": 269.9, "entropy_at_298_K_J_per_mol_K": 449, "strongest_harmonic_infrared_bands_[cm⁻¹,km/mol]": [[441, 101], [462, 83], [999, 189], [1134, 86], [3140, 62]], "atoms_Å": "Ge 0.000 0.000 0.000; Cl -0.891 0.954 -1.653; Cl -0.171 1.209 1.741; Cl 2.073 -0.307 -0.362; C 0.138 -3.652 0.690; C -0.409 -2.381 1.296; C -1.609 -2.610 2.185; O -0.818 -1.510 0.221; H 1.000 -3.439 0.057; H 0.448 -4.344 1.475; H -0.628 -4.136 0.082; H 0.381 -1.895 1.884; H -1.350 -3.277 3.009; H -2.417 -3.067 1.610; H -1.969 -1.668 2.599"}}, {"species": "GeHCl3", "name": "trichlorogermane", "formula": "HCl3Ge", "spin": "singlet", "starts_relaxed": {"by the learned potential": 16, "by DFT, until clearly higher": 3}, "in_PBE0-D3(BJ)": {"bonds_to_the_centre": [{"ligand": "H", "count": 1, "distances_Å": {"Ge–H": 1.516}, "bond_order": 0.87, "relaxed_force_constant_N_per_m": 286, "ligand's_intrinsic_charge_e": -0.07}, {"ligand": "Cl", "count": 3, "distances_Å": {"Ge–Cl": 2.123}, "bond_order": 0.9, "relaxed_force_constant_N_per_m": 267, "ligand's_intrinsic_charge_e": -0.28}], "angles_degrees": {"Cl–Ge–Cl": [108], "Cl–Ge–H": [110, 111]}, "centre's_charge_e": {"intrinsic": 0.92, "Bader": 1.84}, "dipole_moment_D": 1.48, "highest_filled_level_eV": -9.39, "orbital_gap_eV": 7.68, "zero_point_energy_kJ_per_mol": 32.2, "entropy_at_298_K_J_per_mol_K": 329, "strongest_harmonic_infrared_bands_[cm⁻¹,km/mol]": [[178, 7], [416, 12], [444, 189], [702, 101], [2209, 36]], "atoms_Å": "Ge 0.000 0.000 0.000; H 1.104 -0.833 -0.620; Cl 0.609 2.025 0.188; Cl -0.490 -0.735 1.931; Cl -1.747 -0.065 -1.206"}}, {"species": "Me2CO", "name": "acetone", "formula": "C3H6O", "smiles": "CC(C)=O", "spin": "singlet"}], "run_times": ["search over shapes, conformers and spins, with the learned potential OrbMol-v2, 3 runs (5 to 15 atoms): 15 to 84 s each on 4 vCPUs (AMD EPYC, Intel Xeon).", "PBE0-D3(BJ) relaxations and vibrations, in the DFT code (15 atoms): 258 s on 8 vCPUs (AMD EPYC).", "single points in four functionals, with PBE0's charges and bond orders, in the DFT code, 2 runs (15 atoms): 110 to 126 s each on 8 vCPUs (AMD EPYC).", "PBE0-D3(BJ) relaxations and vibrations, in the DFT code, 2 runs (5 to 10 atoms): 15 to 222 s each on 4 vCPUs (AMD EPYC).", "single points in four functionals, with PBE0's charges and bond orders, in the DFT code, 2 runs (5 to 10 atoms): 29 to 49 s each on 4 vCPUs (AMD EPYC).", "CCSD(T) in a triple-zeta basis, and MP2 in a quadruple-zeta one, in the DFT code, 2 runs (15 atoms): 323 to 350 s each on 16 vCPUs (AMD EPYC).", "CCSD(T) in a triple-zeta basis, and MP2 in a quadruple-zeta one, in the DFT code, 2 runs (5 to 10 atoms): 11 to 20 s each on 8 vCPUs (AMD EPYC).", "search for the saddle point, with the learned potential OrbMol-v2 (15 atoms): 185 s on 4 vCPUs (AMD EPYC).", "PBE0-D3(BJ) saddle search and vibrations, in the DFT code (15 atoms): 142 s on 8 vCPUs (AMD EPYC)."]}